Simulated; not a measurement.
{"formula": "K2Sc2Sb2S", "space_group": "I4/mmm", "property": "optical response and colour of a metal", "method": {"name": "r²SCAN+rVV10", "program": "dft", "known_error": "In our tests on 21 metals, its reflectance near 633 nm missed the measured one by 4 percentage points in the median, but by 19 to 28 in copper, TiN and AuAl₂, and in an earlier test by 38 in VN."}, "notes": ["The spectrum is that of independent particles, without local fields or spin–orbit coupling. The free electrons' damping isn't calculated, but taken as 0.1 eV. The transitions between bands are smeared by 0.1 eV, and their lifetimes, which would smooth peaks and dips, are left out.", "A reflectance is a flat surface's at normal incidence, and the colour is that of its mirror reflection in daylight. They and ε are means over polarisations. The film is free-standing and has that mean ε, and the sunlight is AM1.5G. The sphere is far smaller than the wavelength, and a value for a range is a mean over photon energy. The dip is the lowest clear local minimum from 390 to 750 nm, and its place is only rough."], "caution": "Some of these results are doubtful; see the notes after them.", "structure": {"cell": {"a": 4.899, "c": 17.511}, "sites": [["K", "4e", 0, 0, 0.181], ["Sc", "4c", 0, 0.5, 0], ["Sb", "4e", 0, 0, 0.3905], ["S", "2a", 0, 0, 0]], "relaxed_in": "r²SCAN+rVV10", "starting_structure": "a calculated one from the Alexandria database"}, "values": {"unscreened_plasma_energy_of_free_electrons_eV": null, "polarisation_of_plasmon_and_onset": "none, as they are those of the mean ε", "lowest_plasmon_eV": null, "interband_onset_eV": null, "reflectance_percent": {"450 nm": 43, "550 nm": 34, "633 nm": 30, "650 nm": 30}, "permittivity_at_633_nm": {"ε1": 8.8, "ε2": 6.3}, "dip_in_reflectance": {"wavelength_nm": 670, "reflectance_percent": 30}, "interband_ε2": {"0.5 eV": 1.8, "0.75 eV": 2.2, "1 eV": 3.5, "1.25 eV": 5.8, "1.5 eV": 8.0, "2 eV": 6.5, "3 eV": 8.1, "5 eV": 3.7}, "colour_CIELAB": {"L*": 65, "a*": -2, "b*": -8, "C*": 8}, "sunlight_absorbed_by_an_opaque_piece_percent": 67, "daylight_through_a_10_nm_film_percent": 43, "width_of_hyperbolic_range_eV": 0.0, "absorption_of_a_small_sphere_in_water_um2_per_um3": {"400 to 700 nm": 13, "700 to 1350 nm": 4.0}, "mean_interband_ε2_from_800_to_2500_nm": 4.3}, "ground_state": {"method": "r²SCAN+rVV10", "program": "dft", "energy_above_hull_meV_per_atom": 0, "magnetic_order": "none"}, "notes_on_the_results": {"notes": ["In this method it is a semimetal, whose few free carriers depend on how the Fermi level is smeared. Their plasma energy comes out about 1.4 eV (1.5 across c and 1.3 along c), which is too rough to count as a value, and the plasmon gets none either.", "Up to 8 eV, the mean ε₂ of the transitions between bands has 5 peaks, of which the lowest in energy and the most prominent are 8.2 at 1.5 eV, 12 at 2.7 eV, 11 at 3.7 eV and 6.0 at 5.4 eV. It is already over 1 at 0.3 eV, the lowest energy that is looked at, so no onset is given.", "At 633 nm, depending on the polarisation, it reflects 33% across c and 25% along c, a contrast of 8 points.", "Between 0.5 and 5 eV, a small sphere of it in water absorbs with its most prominent peak at 4.36 eV, where its cross-section for each volume is 67 μm² per μm³ and ε is −0.56 + 3.6i. The sphere's plasmon needs ε₁ near −3.5 and a small ε₂.", "From 4.48 eV to 5.58 eV, ε₁ is negative for one polarisation and positive for another, and that is the widest of several such stretches. But to count as hyperbolic it has to be larger in size than ε₂ in both, and no such range is 0.05 eV wide. Within that stretch it comes nearest at 4.64 eV, where ε is 1.0 + 2.9i across c and −2.2 + 6.2i along c."]}, "run_times": {"this_property": ["r²SCAN+rVV10 single point with independent-particle optics (7 atoms, 392 k-points, 196-point k-mesh for the optics, 107 bands, k·p interpolation between the k-points): 1.8 min on 4 vCPUs (Intel Xeon)."]}}